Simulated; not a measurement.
{"compound": "WSF4", "formula": "F4SW", "g_per_mol": 291.9, "ligands_with_charges_guessed_from_their_bond_lengths": {"S": "[S-2]", "F": "[F-]"}, "crystal": "The start is a measured structure (at 153 K, Jared Nieboer et al., 2009, doi:10.1021/ic901752w; COD 4303743). As it's used here, it's in Pca2_1 and is made of endless chains, with 8 F4SW in a primitive cell.", "method": "Plane-wave PAW DFT in VASP 6.6.1, at 520 eV, without spin–orbit coupling. rev-vdW-DF2 relaxed the crystal, with its cell and in its starting symmetry unless a mode at Γ proved clearly unstable, and the free molecule. r²SCAN-D4, r²SCAN+rVV10 and, in all but the dearest crystals, PBE0-D4 are single points on those structures. The compound is taken to stay this crystal and to evaporate whole: melting, other crystal forms, the loss of a ligand and decomposition weren't calculated, so a value doesn't show that it can be sublimed. Each molecule is in a cube that keeps it over 9 Å from its images, with a dipole correction. The crystal's k-mesh is 3×2×1 for its energies, in a primitive cell of 5.3×9.6×17.0 Å. PBE0's exact exchange is cut off at 7 Å in both phases. No other size of molecule was tried in the vapour. Every method shares rev-vdW-DF2's harmonic vibrations. The crystal has no thermal expansion or disorder, which overstates the entropy of sublimation and the pressure. The gas is ideal, with one conformer and any mirror image. Above its melting point the real pressure is the liquid's, which is lower. The vibrations come from finite differences, of 0.015 Å in the gas and 0.015 Å in the crystal, in a cell of 192 atoms at one k-point, with Phonopy and no dipole–dipole correction. Imaginary modes count as real, and none as under 8 cm⁻¹.", "known_errors": ["In a check against measurements, rev-vdW-DF2 met our marks for enthalpies and temperatures, but missed our mark for changes between like compounds. They're mostly halides, carbonyls, cyclopentadienyls and β-diketonates, with no amide or alkoxide. Some vibrations, single points and gases' shapes were redone after its first scores.", "On 69 measured crystals the enthalpy's mean error was 13% in rev-vdW-DF2, 13% in r²SCAN-D4, 19% in r²SCAN+rVV10 and 11% in PBE0-D4, with biases of +8%, +3%, +17% and +3%. Part of that is the measurements', as two of one compound differ by 13% on average, in the 39 that have several. In rev-vdW-DF2 the change between 92 like pairs was off by 14 kJ/mol (81% of its mean size), with the right sign in 40 of the 53 changes of 10 kJ/mol or more.", "On 29, the kelvins at which a measured pressure is reached were off by 8%, 12%, 8% and 12%, in that order of methods, and the pressures by a mean 1.0, 1.6, 1.0 and 1.7 powers of ten. For the 16 metal-organics, hypothetical packings included, log10 of the calculated pressure over the measured one averaged +1.2, +1.9, +0.1 and +2.4, and 9 M(acac)3's entropies of sublimation were 12 to 20% too high, which r²SCAN+rVV10's high enthalpies offset.", "Hypothetical packings were off by 24% in 25 enthalpies and 15% in 6 temperatures, in rev-vdW-DF2. The worst temperature, ZrBr4's, was off by -44%.", "A second DFT program, our DFT code, repeated 44 early crystals' static energies on the same structures. It differed by a mean 1.5% in r²SCAN+rVV10, but was always lower in rev-vdW-DF2: by 4 to 7% for compounds with carbon, and by up to 18% for halides.", "In small crystals, 680 eV (six tested) or finer grids (five) moved the static energies by 0.6% at most. Another 3 Å on the least vacuum and the mesh's least repeat (eleven) moved them by up to 0.3%, or 2% in SbI3. A larger cell for the vibrations moved six crystals' entropies by up to 1.6%, and their lowest optical modes by up to 7%, but in 39 whose first cell had forces of over 0.04 eV/Å it moved the entropy by up to 6%, and in 17 of those a low mode by 10 to 58%. ", "For a random 30 early molecules of over 35 atoms, a longer search of the gas's shapes, from another seed, gained at most 0.6 kJ/mol (0.3% of the static energy). "], "spin": {"net_unpaired_electrons": "0", "about": "No other spin of the crystal's own molecule was calculated."}, "sublimation": [{"change": "WSF4, crystal → WSF4, gas", "static_energy_kJ_per_mol": {"rev-vdW-DF2": 66.8, "r²SCAN-D4": 74.6, "r²SCAN+rVV10": 83.2, "PBE0-D4": 76.9, "range": "16.4 kJ/mol, 22% of their mean size"}, "enthalpy_at_298_K_kJ_per_mol": {"rev-vdW-DF2": 62.2, "r²SCAN-D4": 70.0, "r²SCAN+rVV10": 78.5, "PBE0-D4": 72.3, "range": "16.3 kJ/mol, 23% of their mean size"}, "entropy_at_298_K_and_1_bar_J_per_mol_K": 174, "zero_point_change_kJ_per_mol": -2.1}, {"change": "2 WSF4, crystal → W2F8S2 (the dimer), gas", "static_energy_kJ_per_mol": {"rev-vdW-DF2": 92.2, "r²SCAN-D4": 95.4, "r²SCAN+rVV10": 106.3, "PBE0-D4": 110.9, "range": "18.7 kJ/mol, 18% of their mean size"}, "enthalpy_at_298_K_kJ_per_mol": {"rev-vdW-DF2": 87.6, "r²SCAN-D4": 90.8, "r²SCAN+rVV10": 101.7, "PBE0-D4": 106.3, "range": "18.7 kJ/mol, 19% of their mean size"}, "entropy_at_298_K_and_1_bar_J_per_mol_K": 192, "zero_point_change_kJ_per_mol": -1.3}], "vapour_pressure_over_the_crystal": {"°C": [-50, 0, 25, 50], "log10_Pa": {"rev-vdW-DF2": [-0.5, 2.2, 3.2, 4.1], "r²SCAN-D4": [-2.3, 0.7, 1.9, 2.8], "r²SCAN+rVV10": [-4.3, -0.9, 0.4, 1.4], "PBE0-D4": [-2.9, 0.3, 1.4, 2.4], "range": [3.8, 3.1, 2.8, 2.7]}, "K_at_which_it_is_133_Pa_(1_Torr)": {"rev-vdW-DF2": 271, "r²SCAN-D4": 305, "r²SCAN+rVV10": 343, "PBE0-D4": 315, "range": "72 K, 23% of their mean size"}, "share_of_the_molecules_there": {"WSF4": {"rev-vdW-DF2": 1.0, "r²SCAN-D4": 1.0, "r²SCAN+rVV10": 1.0, "PBE0-D4": 1.0}, "W2F8S2 (the dimer)": {"rev-vdW-DF2": 0.00011, "r²SCAN-D4": 0.0023, "r²SCAN+rVV10": 0.0025, "PBE0-D4": 2e-05}}}, "parts_of_the_first_static_energy_kJ_per_mol": {"the_D4_term_of_r²SCAN-D4": 25.6, "the_D4_term_of_PBE0-D4": 55.6}, "in_rev-vdW-DF2": {"crystal": {"density_g_per_cm3": 4.435, "lowest_optical_modes_at_Γ_cm-1": "12 16 24 27 28 29 33 34 36 40 41 43", "space_group": "Pca2_1", "hall_symbol": "P 2c -2ac", "cell_Å_and_degrees": [16.997, 5.348, 9.617, 90.0, 90.0, 90.0], "fractional_sites": "W 0.3468 0.9737 0.5833; W 0.3750 0.6643 0.1910; S 0.3614 0.0813 0.7918; S 0.4787 0.5326 0.2843; F 0.3899 0.6495 0.5838; F 0.2450 0.8081 0.5929; F 0.2905 0.2408 0.5070; F 0.4395 0.0937 0.5020; F 0.4038 0.9874 0.1330; F 0.3271 0.8376 0.3487; F 0.3857 0.5502 0.0081; F 0.3042 0.4069 0.2315"}, "gas": {"WSF4": {"search": "The learned potential OrbMol-v2 relaxed 32 shaken starts, with its groups turned and its ligands swung about the metal. DFT relaxed the shape that it has in the crystal's start, and the potential's lowest. They ended within 0.3 kJ/mol.", "net_unpaired_electrons": 0, "ligand_atoms_at_bonding_distance": "W has 4 F and 1 S", "dipole_D": 1.06, "symmetry_within_0.3_Å": {"symmetry_number": 4}, "lowest_modes_cm-1": "122 201 201 225 225 235 319 565 618 673 673 695", "structure_Å": "W -0.098 0.005 -0.032; S 1.899 -0.090 0.620; F -0.156 1.449 -1.225; F -0.170 -1.088 -1.553; F -0.971 -1.395 0.857; F -0.958 1.142 1.185"}, "W2F8S2 (the dimer)": {"search": "The learned potential OrbMol-v2 relaxed 40 shaken starts, with its groups turned and its ligands swung about the metal. DFT relaxed the shape that it has in the crystal's start, and the potential's lowest. The second ended lower, by 14.6 kJ/mol.", "net_unpaired_electrons": 0, "ligand_atoms_at_bonding_distance": "W has 5 F and 1 S (×2)", "dipole_D": 0.0, "symmetry_within_0.3_Å": {"symmetry_number": 2}, "lowest_modes_cm-1": "56 64 65 68 86 114 182 187 195 202 202 217", "structure_Å": "W 1.287 -0.920 0.905; W -1.287 0.920 -0.905; S 2.537 -2.600 0.707; S -2.537 2.600 -0.707; F -0.262 -1.658 1.650; F 1.731 -0.238 2.581; F 2.310 0.435 0.117; F -2.310 -0.435 -0.117; F -1.731 0.238 -2.581; F 0.262 1.658 -1.650; F -0.310 0.954 0.783; F 0.310 -0.954 -0.783"}}}, "run_times": ["rev-vdW-DF2 relaxation of a crystal and its cell in VASP (48 atoms): 861 s on 16 vCPUs (AMD EPYC).", "rev-vdW-DF2 force constants of a crystal by finite differences in VASP, 8 runs (192 atoms): 9,095 to 14,452 s each on 16 vCPUs (AMD EPYC, Intel Xeon).", "phonons and free energies from the force constants, in Phonopy (48 atoms): 3 s on 4 vCPUs (AMD EPYC).", "single points on a crystal, up to r²SCAN+rVV10, in VASP (48 atoms): 339 s on 16 vCPUs (AMD EPYC).", "single points on a crystal, up to PBE0, in VASP (48 atoms): 3,121 s on 16 vCPUs (Intel Xeon).", "a search of a molecule's shapes, with the learned potential OrbMol-v2, 2 runs (6 to 12 atoms): 22 to 39 s each on 8 vCPUs (AMD EPYC).", "rev-vdW-DF2 relaxation of a molecule in VASP, 4 runs (6 to 12 atoms): 376 to 1,958 s each on 16 vCPUs (AMD EPYC, Intel Xeon).", "rev-vdW-DF2 force constants of a molecule by finite differences in VASP, 2 runs (6 to 12 atoms): 571 to 1,013 s each on 16 vCPUs (AMD EPYC, Intel Xeon).", "single points on a molecule, up to r²SCAN+rVV10, in VASP, 2 runs (6 to 12 atoms): 142 to 179 s each on 16 vCPUs (AMD EPYC, Intel Xeon).", "single points on a molecule, up to PBE0, in VASP, 2 runs (6 to 12 atoms): 126 to 251 s each on 16 vCPUs (AMD EPYC)."]}